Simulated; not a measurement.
{"material": "A free film of polar orthorhombic (Pca2₁) Hf0.5Zr0.5O2 with (010) faces, 12 layers of cations thick, at its crystal's own lattice, bare", "series": ["A free film of polar orthorhombic (Pca2₁) Hf0.5Zr0.5O2 with (010) faces, at its crystal's own lattice, bare. What changes is the thickness.", "A free film of a compound in the phase polar orthorhombic (Pca2₁) with (010) faces, 12 layers of cations thick, at its crystal's own lattice, bare. What changes is the compound.", "A free film of Hf0.5Zr0.5O2 with faces that come from the fluorite cube's {100}, 12 layers of cations thick, at its crystal's own lattice, bare. What changes is the phase and its face."], "method": "Plane-wave PAW DFT in VASP 6.6.1, with static nuclei and a 600 eV cutoff, on a neutral periodic film of Zr12Hf12O48 with 14 Å of vacuum and a dipole correction. It was cut from the crystal's r²SCAN+rVV10 structure (indexed on a cell of 5.248, 5.039 and 5.061 Å at 90.0°, 90.2° and 90.0°), with a face of 5.061 × 5.248 Å at 90.2°. Hf and Zr fill alternate planes, which cross the film. Energies are on a 2×2 k-mesh that is shifted off Γ. Levels are on a 2×2 one with Γ, which can miss a band's edge, and so are HSE06's energies, as differences from r²SCAN+rVV10's. One-shot HSE06 is HSE06's energy and levels on r²SCAN+rVV10's orbitals, without self-consistency. There is no vibrational energy, substrate or electrode. The learned potential PET-MAD, with an electrostatic term of ours, relaxed 167 arrangements of a face on 1 cut between the layers of cations, with the inside held, and then 32 whole films. It also relaxed 35 starts made from the forms that like films take at another thickness or strain, in a smaller cell or in a like compound, or from its own with Hf and Zr exchanged. With steps from PET-MAD, r²SCAN+rVV10 relaxed 4 structures, and this is the lowest that keeps the phase. The others ended +0.12, +0.13 and -0.45 eV from it. No larger cell was searched, and no other phase unless this film or a like one fell into it. Every atom was free, with no symmetry. The other functionals' values are single points on that structure and on its crystal's. By our own marks, a film keeps its phase if at most a twentieth of its middle layers' bonds break, as few are new, and as vectors they lie within 0.35 Å of the crystal's on average. A bond that moves by over 1.2 Å counts as broken.", "known_errors": ["r²SCAN+rVV10's bare surface energies, as means over Wulff shapes, against 17 measured on oxides, nearly all by calorimetry on powders: 28% off on average (our mark is 25%), and 7 are too large in size; the changes between them are 79% off (mark 50%), and 37 of 49 go the right way. This missed our marks. The measurements disagree too: monoclinic ZrO2 has 3.45 J/m² by its heat of solution (Radha et al., 2009), and 1.93 by that of adsorbing water (Drazin and Castro, 2015).", "r²SCAN+rVV10's shifts of the outer atoms, against 18 from diffraction on TiO2, Al2O3, MgO and ZnO: 64% off on average (our mark is 40%), and 12 are too large in size; 16 of 18 have the right sign. This missed our marks.", "The crystals' ionisation energies in HSE06, one-shot or self-consistent, against 9 from photoemission on oxides and GaN: 7% off on average (our mark is 10%), and 3 are too large in size; the changes between them are 71% off (mark 50%), and 24 of 27 go the right way. This missed our marks.", "A search with twice the effort, from another seed, found a lower form, by over 0.02 J/m², in 0 of 40 bare films that keep their phase. The largest gain was 0.00 J/m², or 0% of their mean surface energy.", "The records give the forms so found, but a film with no such start may have missed as much.", "In PBEsol, Quantum ESPRESSO's energies for each area differ from VASP's by 1.1% on average, in 82 of our bare films.", "On average over the 306 of our bare Hf0.5Zr0.5O2 films that had both, one-shot HSE06 differs from self-consistent HSE06 by 0.2% in the energy for each area, +0.05 eV (+0.6%) in the ionisation energy and +0.13 eV (+2.4%) in the gap."], "doubts": ["Some of these results are doubtful; see the notes after them."], "thickness_at_the_crystal's_density_nm": 3.02, "r²SCAN+rVV10_phase": "Of the 68 bonds that its middle has as cut, it has broken 0, and it has made 0 new. As vectors they lie 0.01 Å from the crystal's. The coordination there is 6.8. So it keeps its phase. It is only metastable, as another film that was found lies 0.45 eV a cell (19 meV per cation) lower in r²SCAN+rVV10, at the same lattice. Of the 72 bonds that that one's middle has as cut, it has broken 26, and it has made 8 new. As vectors they lie 1.02 Å from the crystal's. The coordination there is 6.8. So it has left its phase, as it was cut. Of the compound's crystals that we calculated, each turned and strained to fit, the nearest to its middle is monoclinic (P2₁/c), with the atoms a root-mean-square 0.03 Å off, and the next is non-polar orthorhombic (Pbcn), at 0.42 Å.", "energies": {"about": "The film's energy over that of its crystal, for the area of its two faces, so it's their mean.", "surface_energy_J_per_m2": {"r²SCAN+rVV10": 2.202, "r²SCAN": 1.962, "PBEsol": 1.804, "LDA": 2.02, "one-shot HSE06": 1.832, "spread_as_percent_of_the_main_value": 18}, "the_compound's_usual_phase": "monoclinic (P2₁/c)", "the_film's_energy_over_that_phase's_crystal_meV_per_cation": {"r²SCAN+rVV10": 342.9, "r²SCAN": 325.7, "PBEsol": 304.4, "LDA": 322.4, "one-shot HSE06": 319.3}, "its_own_crystal's_part_of_that_meV_per_cation": {"r²SCAN+rVV10": 38.7, "r²SCAN": 54.6, "PBEsol": 55.2, "LDA": 43.3, "one-shot HSE06": 66.1}}, "r²SCAN+rVV10_stress": {"about": "The film's stress beyond its crystal's, as the mean of its two faces. It's positive where a face would shrink, and x is along the cell's first axis.", "surface_stress_N_per_m": {"xx": -2.28, "yy": 1.05, "xy": -0.08}}, "r²SCAN+rVV10_polarisation": {"cations'_mean_shift_against_the_anions_along_x_y_and_the_normal_A": {"in_the_crystal": [-0.288, 0.015, 0.0], "in_the_film's_middle": [-0.289, 0.014, 0.0]}, "about_that_shift": "The film's is the crystal's, plus the mean change in each middle cation's offset from the centre of the 8 anions that are its nearest in the unstrained crystal.", "that_shift_in_the_middle_along_the_crystal's_as_percent_of_it": 100}, "levels_eV": {"the_top's_vacuum_over_the_bottom's": {"r²SCAN+rVV10": 0.0, "r²SCAN": 0.0, "PBEsol": 0.0, "LDA": 0.0}, "about_the_edges": "Against the vacuum beside each face. The film's own edges are its last filled and first empty levels, wherever in the film they lie. The crystal's edges are those of the bulk, placed by the mean potential at the middle layers' cations, so they leave out surface states and confinement.", "the_film's_own_edges": {"r²SCAN+rVV10": {"top": {"ionisation_energy": 7.39, "electron_affinity": 3.2}, "bottom": {"ionisation_energy": 7.39, "electron_affinity": 3.21}, "gap": 4.19}, "one-shot HSE06": {"top": {"ionisation_energy": 8.14, "electron_affinity": 2.78}, "bottom": {"ionisation_energy": 8.14, "electron_affinity": 2.79}, "gap": 5.35}}, "the_crystal's_edges": {"r²SCAN+rVV10": {"top": {"ionisation_energy": 7.63, "electron_affinity": 3.05}, "bottom": {"ionisation_energy": 7.63, "electron_affinity": 3.05}, "gap": 4.57}, "one-shot HSE06": {"top": {"ionisation_energy": 8.38, "electron_affinity": 2.58}, "bottom": {"ionisation_energy": 8.38, "electron_affinity": 2.58}, "gap": 5.8}}}, "r²SCAN+rVV10_structure": {"about": "Coordinations are Hoppe's effective ones, with their weighted bond lengths. An anion's charge is Bader's, with its hydrogens'. A face's anions are those down to 1.2 Å under its outer layer of cations.", "space_group_within_0.05_A": "Pc", "its_cut_leaves_two_like_faces": true, "the_crystal": {"coordination": 6.8, "bond_A": 2.139, "bader_charge_e": 2.67, "anions": ["4 O on 3 cations at 2.11 Å, -1.33 e", "4 O on 4 cations at 2.18 Å, -1.34 e"]}, "layers_of_cations_from_the_top": {"coordination": [5.4, 6.8, 6.8, 6.8, 6.8, 6.8, 6.8, 6.8, 6.8, 6.8, 6.8, 5.4], "bond_A": [2.08, 2.136, 2.144, 2.139, 2.139, 2.139, 2.139, 2.139, 2.139, 2.144, 2.136, 2.08], "bader_charge_e": [2.58, 2.66, 2.67, 2.67, 2.67, 2.67, 2.67, 2.67, 2.67, 2.67, 2.66, 2.58]}, "spacings_between_them_A": [2.264, 2.701, 2.334, 2.695, 2.341, 2.694, 2.341, 2.695, 2.334, 2.701, 2.265], "their_changes_from_the_crystal's_percent": [-3.4, 0.2, -0.4, 0.0, -0.1, 0.0, -0.1, 0.0, -0.4, 0.2, -3.4], "each_face's_anions_and_any_foreign_ones_inside": {"top": ["2 O on 2 cations at 1.98 Å, -1.23 e", "2 O on 4 cations at 2.22 Å, -1.37 e"], "bottom": ["2 O on 2 cations at 1.98 Å, -1.23 e", "2 O on 4 cations at 2.22 Å, -1.37 e"]}, "cell_A": [[5.061, 0.0, 0.0], [-0.019, 5.248, 0.0], [0.0, 0.0, 43.3]], "fractional_positions": {"O": "0.3899 0.8465 0.8389; 0.8911 0.6538 0.8386; 0.9787 0.2369 0.7969; 0.4751 0.2785 0.7969; 0.9901 0.7603 0.7830; 0.4875 0.7559 0.7830; 0.6041 0.1320 0.7417; 0.1073 0.3759 0.7412; 0.1142 0.8782 0.7236; 0.6110 0.6294 0.7230; 0.9917 0.2442 0.6792; 0.4882 0.2714 0.6792; 0.9919 0.7434 0.6696; 0.4884 0.7718 0.6695; 0.6032 0.1338 0.6250; 0.1057 0.3714 0.6244; 0.1067 0.8716 0.6082; 0.6042 0.6337 0.6075; 0.4898 0.2735 0.5628; 0.9933 0.2417 0.5627; 0.9933 0.7417 0.5535; 0.4898 0.7735 0.5535; 0.6037 0.1340 0.5087; 0.1062 0.3709 0.5080; 0.1064 0.8708 0.4920; 0.6038 0.6340 0.4913; 0.4904 0.2733 0.4465; 0.9939 0.2414 0.4465; 0.9939 0.7415 0.4372; 0.4904 0.7731 0.4372; 0.6052 0.1331 0.3925; 0.1077 0.3712 0.3918; 0.1070 0.8709 0.3756; 0.6044 0.6333 0.3750; 0.4898 0.2712 0.3305; 0.9933 0.2428 0.3304; 0.4897 0.7707 0.3208; 0.9932 0.7435 0.3208; 0.6127 0.1286 0.2770; 0.1160 0.3776 0.2764; 0.1093 0.8752 0.2588; 0.6060 0.6313 0.2583; 0.4896 0.2552 0.2170; 0.9922 0.2595 0.2170; 0.9808 0.7362 0.2031; 0.4773 0.7778 0.2031; 0.8933 0.1531 0.1614; 0.3921 0.3458 0.1611", "Zr": "0.7194 0.9385 0.8171; 0.7329 0.4642 0.7635; 0.7411 0.9729 0.7014; 0.7398 0.4749 0.6473; 0.7413 0.9757 0.5853; 0.7413 0.4757 0.5310; 0.7417 0.9756 0.4690; 0.7420 0.4753 0.4147; 0.7411 0.9743 0.3527; 0.7427 0.4722 0.2986; 0.7349 0.9635 0.2365; 0.7216 0.4379 0.1829", "Hf": "0.2177 0.5688 0.8149; 0.2343 0.0505 0.7638; 0.2411 0.5428 0.7012; 0.2395 0.0408 0.6476; 0.2409 0.5400 0.5850; 0.2410 0.0398 0.5312; 0.2414 0.5396 0.4688; 0.2417 0.0396 0.4150; 0.2407 0.5402 0.3524; 0.2426 0.0421 0.2988; 0.2364 0.5498 0.2362; 0.2199 0.0682 0.1851"}}, "notes_on_the_results": {"doubts": ["Any faces with which it leaves its phase are passed over, so its faces needn't be those that it has at other thicknesses.", "No barrier towards the lower film was calculated, so this one may only rest on a shoulder on the way there."]}, "run_times": ["a crystal's r²SCAN+rVV10 relaxation in VASP, with steps from PET-MAD, 5 runs (12 to 24 atoms): 246 to 776 s each on 16 vCPUs (AMD EPYC, Intel Xeon).", "a search of the faces with the learned potential PET-MAD, 2 runs (72 atoms): 141 to 258 s each on 16 vCPUs (AMD EPYC, Intel Xeon).", "a film's r²SCAN+rVV10 relaxation in VASP, with steps from PET-MAD, 4 runs (72 atoms): 742 to 1,712 s each on 32 vCPUs (AMD EPYC).", "relaxations with the learned potential PET-MAD, 5 runs (72 atoms): 38 to 74 s each on 8 vCPUs (AMD EPYC, Intel Xeon).", "a film's single points in VASP, in r²SCAN+rVV10, r²SCAN, PBEsol and the LDA, with Bader's charges by critic2 (72 atoms): 2,231 s on 32 vCPUs (Intel Xeon).", "a film's one-shot HSE06 single point in VASP, after one in r²SCAN+rVV10 (72 atoms): 1,521 s on 16 vCPUs (AMD EPYC).", "a crystal's single points in VASP, in r²SCAN+rVV10, r²SCAN, PBEsol and the LDA, with Bader's charges by critic2 (12 atoms): 218 s on 8 vCPUs (AMD EPYC).", "a crystal's one-shot HSE06 single point in VASP, after one in r²SCAN+rVV10, 3 runs (12 atoms): 122 to 210 s each on 8 vCPUs (AMD EPYC).", "a crystal's single points in VASP, in r²SCAN+rVV10, r²SCAN, PBEsol and the LDA, with Bader's charges by critic2, 2 runs (12 atoms): 169 to 322 s each on 16 vCPUs (AMD EPYC)."]}